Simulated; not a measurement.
{"formula": "LiYSiO4", "space_group": "Pnma", "property": "spin–orbit splittings at the band edges", "method": {"name": "r²SCAN with spin–orbit coupling", "program": "dft", "known_error": "In our tests on 11 semiconductors with no atom heavier than tellurium, r²SCAN's split-off energies were typically 5% under the measured ones (in Carrier and Wei, arXiv:cond-mat/0403409), while its gaps are usually too narrow, and its spin splittings have had only one test against measurement (Sakano et al., arXiv:1205.3005)."}, "notes": ["The bands, and so the gap, were made self-consistent with spin–orbit coupling, with no atom moved.", "The crystal has an inversion, which with time reversal keeps every level twofold, so no band's spins are split.", "Coordinates of k are in the reciprocal axes of the conventional cell.", "The remaining notes are on the crystal's structure and ground state.", "The gap in r²SCAN is typically 20 to 30% too narrow, by our tests."], "caution": "The crystal's structure or ground state is in some doubt; see the notes after the results.", "structure": {"cell": {"a": 10.787, "b": 6.33, "c": 4.902}, "sites": [["Li", "4a", 0, 0, 0], ["Y", "4c", 0.2218, 0.25, 0.4659], ["Si", "4c", 0.4148, 0.25, 0.9059], ["O", "4c", 0.0528, 0.25, 0.7243], ["O", "4c", 0.4062, 0.25, 0.2332], ["O", "8d", 0.1594, 0.5484, 0.2649]], "relaxed_in": "r²SCAN", "starting_structure": "a calculated one from the Materials Cloud three-dimensional crystals database, as copied in the data set Massive Atomic Diversity"}, "values": {"r²SCAN_gap_without_the_coupling_eV": 5.56, "r²SCAN_gap_with_the_coupling_eV": 5.56, "valence_top_at": "near k = (0.25, 0, 0.46)", "conduction_bottom_at": "Γ", "valence_spin_splitting_meV": 0, "valence_spin_splitting_coefficient_α_eV_Å": 0, "conduction_spin_splitting_meV": 0, "conduction_spin_splitting_coefficient_α_eV_Å": 0}, "ground_state": {"method": "r²SCAN", "program": "dft", "energy_above_hull_meV_per_atom": 16, "magnetic_order": "none"}, "notes_on_the_results": {"notes": ["Without the coupling, neither edge is a threefold level that lies clear of the other bands, so no split-off energy is given.", "The remaining notes are on the crystal's structure and ground state.", "The crystal lies 16 meV per atom above another structure of this formula, one from the Materials Project in space group P2_1/c."]}, "run_times": {"this_property": ["r²SCAN+SOC single point with band energies (28 atoms, 36 k-points, with a search for the band edges over many further k-points): 21 s on 16 vCPUs (AMD EPYC)."]}}